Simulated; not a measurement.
{"formula": "RbKYb2P2", "space_group": "P4mm", "property": "electric field gradients and quadrupole couplings", "method": {"name": "r²SCAN+rVV10", "program": "dft", "known_error": "In our tests on 74 crystals, 83 quadrupole couplings of various elements lay typically 10% from the measured ones, and within 25% four times in five, though small ones can be far off."}, "notes": ["The gradients are for atoms at rest. Vzz is the tensor's principal value of largest size. A coupling is the size of eQVzz/h, for the isotope's tabulated quadrupole moment Q (Stone, IAEA, INDC(NDS)-0833, 2021). A site's number counts its element's sites in the structure's order.", "Spin–orbit coupling is left out, which can move the gradients at and beside Yb. In our tests it moved some heavy elements' by next to nothing, and Bi's in Bi₂Se₃ by over half.", "The remaining notes are on the crystal's structure and ground state.", "r²SCAN binds trivalent Yb too weakly, by about 0.6 eV for each Yb atom beyond its usual error, and divalent YbCl₂ by 0.4, in our tests against measurement.", "r²SCAN puts ytterbium's filled 4f states too high, so the real gap may be much wider than r²SCAN's.", "With spin–orbit coupling a gap in r²SCAN+rVV10 is usually too narrow, so it needn't be nearer the real one than the gap without."], "values": {"sites": {"Rb": {"Vzz_1e21_V_per_m2": -2.1, "asymmetry": 0.0, "isotope": "87Rb", "quadrupole_coupling_size_MHz": 6.77, "highest_NQR_line_MHz": 3.39}, "K": {"Vzz_1e21_V_per_m2": -1.24, "asymmetry": 0.0, "Vzz_axis": "along c (towards a neighbouring P)", "isotope": "39K", "quadrupole_coupling_size_MHz": 1.8, "highest_NQR_line_MHz": 0.902}, "Yb": {"Vzz_1e21_V_per_m2": null}, "P1": {"Vzz_1e21_V_per_m2": 1.68, "asymmetry": 0.0}, "P2": {"Vzz_1e21_V_per_m2": 2.03, "asymmetry": 0.0}}}, "structure": {"cell": {"a": 4.92, "c": 7.656}, "sites": [["Rb", "1a", 0, 0, 0], ["K", "1b", 0.5, 0.5, 0.242], ["Yb", "2c", 0.5, 0, 0.6204], ["P", "1a", 0, 0, 0.4397], ["P", "1b", 0.5, 0.5, 0.8053]], "relaxed_in": "r²SCAN+rVV10", "starting_structure": "a calculated one from the Open Quantum Materials Database"}, "ground_state": {"method": "r²SCAN+rVV10", "program": "dft", "energy_above_hull_meV_per_atom": 69, "magnetic_order": "none"}, "notes_on_the_results": {"notes": ["In 10²¹ V/m², Vzz comes out as +12.3 (asymmetry 0.05) at Yb. That isn't given as a value, since the f shell may be partly filled, and this calculation can't be relied on for which of its orbitals are filled.", "The remaining notes are on the crystal's structure and ground state.", "Spin–orbit coupling takes the ground state's density of states at the Fermi level from 0.00 to 3.88 per eV per atom."]}, "run_times": {"this_property": ["r²SCAN+rVV10 single point with electric field gradients (6 atoms, 192 k-points): 23 s on 4 vCPUs (Intel Xeon)."]}}